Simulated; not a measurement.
{"formula": "InSb2Se4Br", "space_group": "C2/m", "property": "the band gap in LAK, TASK, mTASK or HLE17, semilocal stand-ins for a hybrid", "method": {"name": "a meta-GGA made for gaps, starting from the crystal as relaxed in r²SCAN+rVV10", "program": "VASP 6.6.1", "settings": {"functional": "mTASK"}, "run_in": "mTASK", "in_general": "Each meta-GGA is self-consistent on the ground state's structure and magnetic order, without spin–orbit coupling. In our tests against measured gaps, mean errors for s–p semiconductors and wide-gap insulators were: TASK +0.1 and −0.5 eV, mTASK +0.4 and +0.5, LAK −0.2 and −2.4, HLE17 −0.3 and −1.7, and r²SCAN −0.6 and −2.5. All were low for oxides with empty d shells, and TASK averaged −0.7 in oxides and fluorides. VASP gives the levels, and our own scripts find the band edges. Any check in GPAW calls Libxc through a wrapper of our own for LAK and HLE17, and makes some of its PAW files afresh."}, "values": {"band_gap_in_mTASK_in_eV": 1.87, "excess_of_the_least_direct_gap_over_the_band_gap_in_mTASK_in_eV": 0.06}, "structure": {"cell": {"a": 20.929, "b": 4.005, "c": 12.056, "beta": 118.65}, "sites": [["In", "4i", 0.1636, 0, 0.4394], ["Sb", "4i", 0.2038, 0, 0.0933], ["Sb", "4i", 0.4523, 0, 0.2222], ["Se", "4i", 0.0381, 0, 0.2162], ["Se", "4i", 0.1798, 0, 0.8594], ["Se", "4i", 0.2877, 0, 0.6556], ["Se", "4i", 0.4015, 0, 0.9768], ["Br", "4i", 0.395, 0, 0.4669]], "relaxed_in": "r²SCAN+rVV10", "starting_structure": "a measured one from the Crystallography Open Database"}, "notes_on_the_results": {"notes": ["Band gap in mTASK, by VASP, on the structure that r²SCAN+rVV10 gave: 1.87 eV, indirect, from a point near k = (0.53, 0, 0.01) to a point near k = (0.67, 0, −0.5). At their nearest, the two edges' k-points lie 0.29 Å⁻¹ apart. The least direct gap is 1.92 eV, at a point near k = (0.53, 0, 0.01). Here k is in the reciprocal axes of the conventional cell.", "Band gap in r²SCAN+rVV10 itself, by our DFT code in the ground state: 1.27 eV, indirect, from a point near k = (0.52, 0, 0.04) to a point near k = (0.67, 0, −0.5)."]}, "run_times": {"this_calculation": ["VASP, mTASK ground state and band-edge search (16 atoms, 24 k-points): 20 min on 16 vCPUs (AMD EPYC)."]}}